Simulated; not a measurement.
{"material": "amorphous SiO₂/largely crystalline HfO₂ with an oxide layer of 50% Ca and 50% U", "family": "dipole layers between amorphous silica and largely crystalline hafnia", "design": {"dopant": "U", "codopant": "Ca", "share": 50}, "added_cations_1e14_per_cm2": {"Ca": 3.63, "U": 3.63}, "method": "Learned potentials made this structure. NEP89 quenched the two films, and PET-MAD relaxed them, and then, with every mass set to 25 u, melted the middle of the stack at 5000 K, held it at 3200 K for 4.5 ps, cooled it to 1400 K in 9 ps and then to 100 K, and relaxed it. r²SCAN at 500 eV (PAW, Γ point, dipole correction) then relaxed it for up to 12 steps, towards 0.12 eV/Å. Atoms tagged 0 stayed where the potentials put them, and those tagged 2 moved as one body. The undoped stacks' and crystalline oxides' values were calculated beforehand in the DFT code, with the same PAW files. A threshold shift is the vacuum step of a blank, which is the same stack with a layer of HfO₂, less this stack's.", "check_against_measurements": "This method missed its check: for six elements, differences between mean shifts were 0.32 V off, where 0.25 was allowed and predicting no change gives 0.44. That supports a large change's direction, and not its size. The other quantities are unchecked. No measured shift was compared for Ca. No measured shift was compared for U.", "limits": "There is no silicon channel, gate metal or fixed charge, and the layer was put at the interface by hand. The potentials have no explicit long-range electrostatics. PET-MAD's energies favour large dipoles more than r²SCAN's do, so it probably exaggerates differences between layers. The slab's free faces can set its gap. The melt's height is fixed by an assumed volume for each oxide, which the added thickness mostly repeats.", "note": "This is one small glass. Its step scatters from glass to glass by 0.6 to 1.2 V, depending on the layer, so only the mean of many is a prediction. A state's shares are as the DFT code divides it among the atoms, and another division would give other shares.", "zero_of_the_shifts": "The blank only adds HfO₂ to HfO₂, which should shift nothing, yet its vacuum step lies 0.26 ± 0.05 V from that of the stack with no layer, for an unknown cause. So the zero of these shifts is unsure by about that much, and those from the blank were mostly more negative than the measured ones.", "threshold_shift_of_all_cells_V": {"mean": -0.321, "standard_error": 0.074, "cells": 124, "mean_from_the_stack_with_no_layer": -0.041}, "r2SCAN": {"vacuum_step_hafnia_less_silica_eV": -2.647, "slab_gap_eV": 0.308, "highest_filled_state_shares": {"O": 0.95, "Si": 0.04, "Hf": 0.0, "Ca": 0.02, "U": 0.0}, "lowest_empty_state_shares": {"O": 0.14, "Si": 0.0, "Hf": 0.01, "Ca": 0.0, "U": 0.85}, "threshold_shift_V": 1.055, "largest_force_left_eV_per_angstrom": 0.742, "dopants": {"Ca": {"effective_coordination_number": 4.69, "oxygen_bond_angstrom": 2.336, "share_of_its_oxygens_on_Si": 0.68, "share_of_its_oxygens_on_Hf": 0.21}, "U": {"effective_coordination_number": 4.98, "oxygen_bond_angstrom": 2.042, "share_of_its_oxygens_on_Si": 0.1, "share_of_its_oxygens_on_Hf": 0.67}}, "Si_O_Si_bridges": 43, "oxygens_on_one_Si": 10, "O_O_bonds": 0}, "structure_from_the_learned_potentials": {"cell_angstrom": [10.5, 10.5, 29.0], "elements": "O O O Si O Si O Si O O O Si Si O Si O Si O O Si O O O Si Si O O O Si Si O Si O Si O Si O Si O Si O O Si O Si O O O O Si O O O O O O O O O O Si O Si O Si O O O O O Si O O O O O Hf O Hf Hf Hf Hf O O O O Hf O O Hf O O Hf O O Hf O O Hf O O O Hf O O O O Hf O Hf Hf O O O Hf O Hf O Hf O Hf O O Hf O O O O O O O O O O Hf Hf O Hf O Hf O O Hf O O O O O O O O Ca Ca O O O U U O O O Ca Ca O O O U U", "tags": "000101100101110000010110110111000110101010011011010010101100001101010001111121112211212122222212221121112121221222111212111222212112112122122112111111111111111111111111", "positions_angstrom": [[5.747, 2.725, 7.398], [1.735, 3.892, 5.429], [0.318, 4.396, 7.576], [6.201, 3.125, 8.871], [6.294, 5.914, 7.258], [4.571, 4.036, 11.202], [1.162, 4.008, 9.989], [0.259, 4.372, 5.948], [9.318, 0.576, 5.167], [0.406, 5.836, 14.956], [5.131, 6.697, 5.162], [10.287, 8.846, 11.415], [0.429, 5.112, 9.062], [0.634, 2.124, 11.775], [8.843, 1.992, 5.828], [10.344, 5.91, 5.545], [7.461, 5.685, 8.36], [9.013, 8.357, 5.807], [1.593, 8.544, 7.531], [5.734, 9.671, 12.239], [6.5, 4.325, 5.207], [5.089, 9.385, 10.699], [9.64, 10.359, 11.882], [5.953, 2.95, 5.809], [1.561, 8.075, 9.051], [7.953, 5.568, 12.062], [3.918, 0.04, 8.394], [9.575, 5.515, 9.878], [0.185, 4.481, 14.095], [3.689, 9.957, 9.954], [9.634, 3.344, 5.338], [9.035, 6.769, 6.009], [1.346, 0.962, 8.2], [1.454, 3.545, 11.512], [5.763, 3.124, 11.967], [6.416, 5.857, 5.628], [0.474, 8.897, 9.932], [2.049, 9.017, 6.049], [6.647, 1.899, 9.818], [10.226, 0.905, 8.23], [7.219, 6.553, 9.707], [4.352, 7.884, 7.501], [3.193, 3.701, 6.157], [1.35, 6.463, 9.043], [8.514, 6.339, 10.837], [0.735, 9.336, 5.191], [2.978, 8.433, 9.782], [4.708, 5.6, 11.456], [9.304, 1.963, 7.396], [6.844, 1.997, 11.435], [8.743, 6.346, 7.582], [9.842, 10.011, 7.504], [5.394, 9.057, 16.258], [4.4, 3.028, 5.244], [6.642, 8.467, 12.715], [3.531, 5.275, 6.638], [4.928, 3.849, 9.591], [3.085, 3.445, 11.63], [7.236, 1.981, 5.492], [2.794, 10.474, 6.156], [9.833, 9.723, 5.904], [7.792, 6.409, 5.054], [9.754, 1.392, 11.292], [9.158, 1.381, 15.226], [3.943, 6.858, 6.264], [9.735, 1.167, 9.716], [7.516, 4.09, 8.677], [9.056, 7.823, 11.19], [2.828, 7.73, 5.451], [3.059, 2.506, 7.279], [2.815, 0.906, 7.509], [6.562, 0.577, 12.114], [5.569, 5.819, 16.539], [2.273, 8.049, 15.962], [8.036, 4.761, 17.101], [5.92, 5.541, 19.305], [0.586, 5.536, 23.516], [9.598, 8.604, 16.256], [9.288, 3.983, 18.598], [0.442, 1.342, 19.772], [2.337, 8.201, 22.411], [7.585, 5.537, 23.516], [0.787, 3.308, 19.173], [0.536, 8.106, 18.312], [7.586, 6.789, 21.932], [7.61, 0.019, 18.107], [9.335, 8.2, 22.414], [4.261, 7.847, 18.188], [7.583, 4.065, 22.128], [5.832, 2.95, 22.418], [0.584, 9.316, 22.128], [9.334, 4.389, 23.943], [7.586, 0.285, 23.522], [7.583, 1.539, 21.94], [9.089, 4.117, 14.247], [0.585, 0.284, 23.522], [5.84, 9.638, 23.943], [2.335, 4.387, 23.946], [4.386, 1.564, 19.516], [4.244, 3.364, 18.338], [7.588, 9.318, 22.125], [3.455, 1.034, 15.258], [7.512, 6.744, 19.822], [7.559, 2.801, 18.404], [5.83, 1.581, 23.894], [5.798, 0.108, 19.973], [2.333, 6.829, 23.884], [0.592, 6.774, 19.748], [5.835, 6.832, 23.886], [4.084, 5.537, 23.514], [6.052, 4.189, 17.644], [4.082, 4.064, 22.126], [9.333, 9.636, 23.946], [9.336, 1.579, 23.894], [9.294, 9.29, 18.358], [7.565, 8.005, 18.292], [0.519, 7.222, 16.382], [2.332, 1.577, 23.897], [8.269, 3.165, 15.716], [5.832, 4.391, 23.94], [5.9, 9.373, 18.32], [5.885, 2.641, 20.344], [2.355, 7.839, 20.338], [2.333, 2.947, 22.421], [0.585, 6.788, 21.931], [4.085, 6.79, 21.93], [2.337, 9.635, 23.941], [9.315, 0.106, 20.017], [9.337, 6.83, 23.888], [6.256, 2.918, 15.942], [5.812, 7.967, 20.293], [0.585, 1.537, 21.939], [2.516, 5.464, 19.526], [2.917, 5.377, 16.638], [9.333, 2.949, 22.42], [4.078, 6.779, 19.859], [4.082, 1.538, 21.939], [5.838, 8.201, 22.412], [2.15, 2.308, 17.074], [4.087, 0.284, 23.521], [4.09, 9.317, 22.127], [9.26, 2.64, 20.264], [7.549, 1.303, 19.806], [0.585, 4.064, 22.129], [4.311, 6.876, 14.289], [4.622, 10.044, 13.407], [0.862, 0.04, 14.723], [2.44, 1.429, 19.934], [4.845, 0.626, 17.722], [9.364, 7.991, 20.227], [0.794, 4.594, 12.578], [4.863, 7.1, 9.518], [9.084, 9.698, 14.23], [0.408, 5.598, 17.894], [2.878, 0.327, 10.97], [8.438, 2.247, 11.744], [2.182, 4.134, 17.908], [0.606, 1.496, 15.929], [10.029, 3.071, 16.897], [0.992, 3.163, 14.696], [0.693, 8.569, 12.68], [2.348, 10.103, 12.984], [6.165, 6.313, 13.012], [9.174, 5.523, 19.847], [0.168, 0.455, 17.901], [6.944, 0.276, 15.014], [5.213, 0.633, 15.355], [4.168, 7.238, 16.107]]}, "structure_after_r2SCAN": {"cell_angstrom": [10.5, 10.5, 29.0], "elements": "O O O Si O Si O Si O O O Si Si O Si O Si O O Si O O O Si Si O O O Si Si O Si O Si O Si O Si O Si O O Si O Si O O O O Si O O O O O O O O O O Si O Si O Si O O O O O Si O O O O O Hf O Hf Hf Hf Hf O O O O Hf O O Hf O O Hf O O Hf O O Hf O O O Hf O O O O Hf O Hf Hf O O O Hf O Hf O Hf O Hf O O Hf O O O O O O O O O O Hf Hf O Hf O Hf O O Hf O O O O O O O O Ca Ca O O O U U O O O Ca Ca O O O U U", "tags": "000101100101110000010110110111000110101010011011010010101100001101010001111121112211212122222212221121112121221222111212111222212112112122122112111111111111111111111111", "positions_angstrom": [[5.747, 2.725, 7.398], [1.735, 3.892, 5.429], [0.318, 4.396, 7.576], [6.241, 3.093, 8.854], [6.294, 5.914, 7.258], [4.643, 3.873, 11.247], [1.197, 3.915, 9.953], [0.259, 4.372, 5.948], [9.318, 0.576, 5.167], [-0.018, 6.176, 14.339], [5.131, 6.697, 5.162], [10.325, 8.714, 11.375], [0.461, 5.063, 9.065], [0.696, 2.029, 11.802], [8.843, 1.992, 5.828], [10.344, 5.91, 5.545], [7.461, 5.685, 8.36], [9.013, 8.357, 5.807], [1.593, 8.544, 7.531], [5.763, 9.618, 12.09], [6.5, 4.325, 5.207], [5.101, 9.277, 10.615], [9.748, 10.242, 11.849], [5.953, 2.95, 5.809], [1.564, 7.999, 9.017], [7.97, 5.515, 12.059], [3.918, 0.04, 8.394], [9.631, 5.51, 9.902], [0.052, 4.629, 13.904], [3.681, 9.881, 9.898], [9.634, 3.344, 5.338], [9.035, 6.769, 6.009], [1.346, 0.962, 8.2], [1.518, 3.428, 11.457], [5.793, 2.841, 11.963], [6.416, 5.857, 5.628], [0.429, 8.772, 9.868], [2.049, 9.017, 6.049], [6.742, 1.832, 9.726], [10.226, 0.905, 8.23], [7.226, 6.524, 9.721], [4.352, 7.884, 7.501], [3.193, 3.701, 6.157], [1.426, 6.381, 9.019], [8.522, 6.296, 10.833], [0.735, 9.336, 5.191], [2.976, 8.358, 9.762], [4.822, 5.408, 11.595], [9.304, 1.963, 7.396], [6.952, 1.853, 11.328], [8.743, 6.346, 7.582], [9.842, 10.011, 7.504], [5.276, 9.451, 15.641], [4.4, 3.028, 5.244], [6.63, 8.489, 12.799], [3.531, 5.275, 6.638], [4.979, 3.762, 9.634], [3.138, 3.304, 11.618], [7.236, 1.981, 5.492], [2.794, 10.474, 6.156], [9.833, 9.723, 5.904], [7.792, 6.409, 5.054], [9.831, 1.29, 11.305], [9.328, 1.319, 14.487], [3.943, 6.858, 6.264], [9.758, 1.132, 9.727], [7.516, 4.09, 8.677], [9.004, 7.794, 11.235], [2.828, 7.73, 5.451], [3.059, 2.506, 7.279], [2.815, 0.906, 7.509], [6.816, 0.348, 11.887], [5.551, 6.188, 15.468], [2.142, 8.307, 15.318], [7.842, 4.928, 16.314], [5.736, 5.796, 18.467], [0.406, 5.699, 22.773], [9.31, 8.858, 15.662], [9.041, 4.221, 17.803], [0.28, 1.737, 19.01], [2.157, 8.364, 21.668], [7.405, 5.7, 22.773], [0.516, 3.719, 18.371], [0.342, 8.252, 17.627], [7.407, 6.952, 21.189], [7.431, 0.238, 17.444], [9.155, 8.363, 21.671], [4.133, 8.028, 17.436], [7.404, 4.228, 21.385], [5.652, 3.112, 21.675], [0.405, 9.478, 21.385], [9.154, 4.552, 23.2], [7.407, 0.448, 22.779], [7.403, 1.701, 21.197], [9.09, 3.909, 14.002], [0.406, 0.447, 22.779], [5.66, 9.8, 23.2], [2.155, 4.55, 23.203], [4.155, 1.95, 18.869], [4.056, 3.664, 17.541], [7.408, 9.481, 21.382], [3.153, 1.322, 14.665], [7.323, 6.966, 19.093], [7.254, 2.996, 17.557], [5.65, 1.744, 23.152], [5.578, 0.404, 19.267], [2.154, 6.992, 23.141], [0.445, 6.887, 19.008], [5.655, 6.995, 23.143], [3.904, 5.7, 22.771], [5.862, 4.569, 16.751], [3.902, 4.226, 21.383], [9.153, 9.799, 23.203], [9.157, 1.742, 23.152], [9.146, 9.511, 17.786], [7.358, 8.251, 17.614], [0.294, 7.571, 15.666], [2.153, 1.74, 23.154], [8.016, 2.823, 15.203], [5.653, 4.554, 23.197], [5.733, 9.61, 17.696], [5.696, 2.939, 19.604], [2.19, 8.035, 19.579], [2.153, 3.109, 21.678], [0.405, 6.951, 21.188], [3.906, 6.952, 21.188], [2.158, 9.798, 23.198], [9.139, 0.435, 19.312], [9.158, 6.993, 23.145], [5.891, 3.216, 15.196], [5.6, 8.174, 19.558], [0.405, 1.7, 21.196], [2.308, 5.636, 18.832], [2.942, 5.657, 16.007], [9.153, 3.112, 21.677], [3.855, 6.934, 19.129], [3.902, 1.701, 21.196], [5.658, 8.364, 21.669], [1.917, 2.261, 16.838], [3.908, 0.447, 22.778], [3.91, 9.48, 21.385], [9.032, 2.923, 19.494], [7.349, 1.562, 19.059], [0.405, 4.227, 21.386], [4.007, 7.48, 13.558], [4.687, 10.266, 13.14], [0.94, -0.036, 14.482], [2.231, 2.227, 19.474], [4.591, 0.942, 17.076], [9.17, 8.214, 19.522], [0.867, 4.493, 12.504], [4.814, 6.972, 9.45], [8.382, 9.76, 13.777], [0.268, 5.81, 17.059], [2.86, 0.218, 10.928], [8.503, 2.152, 11.738], [1.996, 4.348, 17.078], [0.598, 1.491, 15.448], [9.589, 2.709, 16.514], [1.024, 3.762, 15.025], [0.794, 8.315, 12.536], [2.439, 9.727, 12.859], [6.235, 6.256, 13.099], [8.991, 5.768, 19.058], [0.193, 0.444, 17.367], [6.876, 0.967, 14.705], [4.97, 1.079, 14.901], [4.021, 7.601, 15.391]]}, "run_times": ["melt and quench of 2 cells with the learned potential PET-MAD, 64 runs (168 atoms): 3,967 to 7,503 s each on 4 vCPUs (AMD EPYC).", "r²SCAN relaxation, 128 runs (168 atoms): 435 to 2,648 s each on 16 vCPUs (AMD EPYC, Intel Xeon).", "HSE06 single point, 4 runs (168 atoms): 721 to 2,052 s each on 16 vCPUs (AMD EPYC, Intel Xeon)."]}